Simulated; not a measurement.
{"formula": "Ag3CoF7", "space_group": "P1", "property": "Bader charges", "method": {"name": "r²SCAN+U (U = 2.3 eV on Co), with Bader's analysis of the density", "program": "our DFT code", "known_error": "In our tests on over 100 crystals, our DFT code's and VASP's mean charges of an element differed by 0.01 e in the median, and by about 0.3 e at most, in perchlorates, where our DFT code's match a calculation with all the electrons."}, "notes": ["Sites are numbered by element in the order of the structure's list, and are given only where an element's atoms differ by 0.05 e or more.", "A Bader charge is not an oxidation state: in a salt it's usually smaller, and in an alloy it also counts how the atoms share the space.", "Our own script averages the atoms' charges, and gives any maximum of the density on a bond between two like atoms of a non-metal or metalloid to those atoms.", "The remaining notes are on the crystal's structure and ground state.", "r²SCAN+U can choose the wrong magnetic order, or give one to a crystal that really has none.", "With a U, an order of the d orbitals can distort a crystal far more than it really does."], "caution": "The crystal's structure or ground state is in some doubt; see the notes after the results.", "structure": {"cell": {"a": 5.335, "b": 7.275, "c": 7.763, "alpha": 89.96, "beta": 88.18, "gamma": 89.99}, "sites": [["Ag", "1a", 0, 0, 0], ["Ag", "1a", 0.0037, 0.4957, 0.0077], ["Ag", "1a", 0.0181, 0.4656, 0.4991], ["Ag", "1a", 0.0531, 0.0564, 0.4565], ["Ag", "1a", 0.4746, 0.2493, 0.2701], ["Ag", "1a", 0.5031, 0.753, 0.7446], ["Co", "1a", 0.4959, 0.7432, 0.2571], ["Co", "1a", 0.5186, 0.2465, 0.7549], ["F", "1a", 0.0817, 0.7442, 0.8808], ["F", "1a", 0.2103, 0.564, 0.2297], ["F", "1a", 0.2341, 0.0918, 0.7142], ["F", "1a", 0.2958, 0.9577, 0.1766], ["F", "1a", 0.3434, 0.4614, 0.675], ["F", "1a", 0.3454, 0.792, 0.4719], ["F", "1a", 0.4003, 0.2887, 0.9768], ["F", "1a", 0.599, 0.6906, 0.0336], ["F", "1a", 0.6552, 0.2024, 0.5338], ["F", "1a", 0.6816, 0.5369, 0.3423], ["F", "1a", 0.6984, 0.021, 0.8265], ["F", "1a", 0.7672, 0.9105, 0.2863], ["F", "1a", 0.8133, 0.4071, 0.7856], ["F", "1a", 0.9175, 0.2472, 0.138]], "relaxed_in": "r²SCAN+U (U = 2.3 eV on Co)", "starting_structure": "a calculated one from the Alexandria database"}, "values": {"mean_charges_e": {"Ag": 0.98, "Co": 1.96, "F": -0.7}, "charges_of_unlike_sites_e": {"Ag1": 1.23, "Ag2": 1.25, "Ag3": 0.83, "Ag4": 0.8, "Ag5": 0.84, "Ag6": 0.92, "F1": -0.64, "F2": -0.7, "F3": -0.72, "F4": -0.7, "F5": -0.71, "F6": -0.7, "F7": -0.7, "F8": -0.7, "F9": -0.7, "F10": -0.72, "F11": -0.69, "F12": -0.73, "F13": -0.7, "F14": -0.66}, "mean_basin_volumes_Å3": {"Ag": 17.9, "Co": 7.3, "F": 12.8}}, "ground_state": {"method": "r²SCAN+U", "program": "our DFT code", "energy_above_hull_meV_per_atom": 12, "magnetic_order": "ferrimagnetic", "kind_of_order_is_decided_in_this_method": false}, "notes_on_the_results": {"notes": ["The remaining notes are on the crystal's structure and ground state.", "The crystal's relaxation began in space group R3m with 11 atoms in the primitive cell, and didn't keep that symmetry.", "The magnetic order is undecided, since the orders that were compared may have ended in different structures or states.", "Against the structure on which the magnetic orders were first compared, the lowest one's relaxation strains the crystal by up to 7.3% and shifts atoms by up to 1.05 Å.", "The crystal has moments on Ag, which has no U, and in our tests on such compounds so narrow a gap in r²SCAN+U was typically a seventh of HSE06's.", "Its opposed moments are nearly equal and cancel, but no symmetry relates their sites, so its two spins' bands differ."]}, "run_times": {"this_property": ["Our DFT code, r²SCAN+U single point with Bader charges (22 atoms, 126 k-points, spin-polarised): 2.9 min on 16 vCPUs (Intel Xeon)."]}}